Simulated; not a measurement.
{"formula": "GaSb", "space_group": "F-43m", "property": "relaxed structure and ground state", "method": {"name": "MS2", "program": "VASP 6.6.1", "in_general": "The crystal is relaxed with density functional theory in VASP, a plane-wave PAW code, using MS2, a meta-GGA functional, with spin. DFT starts from a learned potential's guess (PET-MAD or PET-OMat) where that lies near the starting structure, and from the starting structure too where the guess goes far. A few collinear magnetic orders are tried wherever a moment survives, and the relaxation keeps the starting symmetry unless such an order lowers it. All this is at 0 K, for perfectly ordered crystals, without zero-point energy, spin–orbit coupling, a Hubbard U or long-range dispersion forces. VASP gives the energies, forces and stresses, and our own optimiser moves the atoms and the cell, with the stress corrected for the finite cutoff. In our tests, runs on one structure settled in states up to 0.17 eV per atom apart, and volumes were up to 8% too small."}, "structure": {"cell": {"a": 6.114}, "sites": [["Ga", "4a", 0, 0, 0], ["Sb", "4c", 0.25, 0.25, 0.25]], "relaxed_in": "MS2", "starting_structure": "a calculated one from the Materials Project", "before_relaxation": {"space_group": "F-43m", "cell": {"a": 6.137}, "sites": [["Ga", "4a", 0, 0, 0], ["Sb", "4c", 0.25, 0.25, 0.25]]}}, "values": {"volume_Å3_per_atom": 28.57, "density_g_per_cm3": 5.56, "formation_energy_eV_per_atom": -0.121, "band_gap_eV": 0.37, "least_direct_gap_eV": 0.37, "magnetic_order": "none"}, "notes_on_the_results": {"notes": ["Relaxed GaSb: space group F-43m, 2 atoms in the primitive cell, 28.57 Å³ per atom, 5.56 g/cm³", "Neighbours: Ga has 4 Sb at 2.65 Å [tetrahedron]. Sb has 4 Ga at 2.65 Å [tetrahedron].", "Formation energy: −0.121 eV per atom, from α-Ga (space group Cmce) and rhombohedral Sb (space group R-3m).", "Magnetism: no moments survive from a start with parallel spins.", "Band gap (MS2): 0.37 eV, direct, at Γ."]}, "run_times": {"this_calculation": ["VASP, MS2 single point, 2 runs (2 atoms): 72 s (7×7×7 k-mesh) and 78 s (5×5×5 k-mesh, spin-polarised, light settings) on 4 vCPUs.", "The learned potential PET-OMat, finite-difference Hessian to precondition DFT's relaxation (2 atoms): 10 s on 4 vCPUs (AMD EPYC).", "VASP, MS2 relaxation (2 atoms, 6×6×6 k-mesh, 3 steps): 12 min on 4 vCPUs (AMD EPYC).", "VASP, MS2 single point with band energies (2 atoms, 7×7×7 k-mesh, bands at 94 k-points): 3.8 min on 4 vCPUs (AMD EPYC).", "Together these used 73 vCPU-minutes."]}}